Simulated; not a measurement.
{"formula": "AuAl", "space_group": "P2_1/m", "property": "pair of antisites", "of": {"defect": "Al and Au on each other's sites", "charge": 0}, "method": {"name": "r²SCAN supercell, relaxed in a fixed cell", "program": "dft", "known_error": "It wasn't checked against measurement; in seven tests a larger cell changed it by up to 0.34 eV, and may change it by more where the two atoms aren't neighbours or leave their sites."}, "notes": ["Two nearby atoms of unlike elements, from among Al and Au, were exchanged in a supercell of 48 atoms that repeats every 9.4 Å, and all atoms were relaxed in the fixed cell.", "An element's sites are numbered in the order in which the structure lists them.", "The values leave out spin–orbit coupling."], "values": {"energy_to_exchange_two_nearby_atoms_eV": 1.37}, "structure": {"cell": {"a": 6.339, "b": 3.378, "c": 6.403, "beta": 92.9}, "sites": [["Au", "2e", 0.1879, 0.25, 0.5068], ["Au", "2e", 0.3084, 0.25, 0.9769], ["Al", "2e", 0.5475, 0.25, 0.3212], ["Al", "2e", 0.9193, 0.25, 0.8196]], "relaxed_in": "r²SCAN", "starting_structure": "a calculated one from the Materials Project"}, "ground_state": {"method": "r²SCAN", "program": "dft", "energy_above_hull_meV_per_atom": 0, "magnetic_order": "none"}, "notes_on_the_results": {"notes": ["The cheapest pair is Al1–Au1 (2.59 Å), whose exchange takes 1.37 eV.", "The mean distance to the atoms that were nearest to each site goes from 2.65 to 2.82 Å with Au on Al1's site and from 2.66 to 2.77 Å with Al on Au1's site. The only distance that shortens by 0.4 Å or more, to under 3.6 Å, is Al–Au, from 3.38 to 2.82 Å.", "A learned potential (PET-OMat) gave DFT its first guesses, and found no other low minimum by pushing the atoms around this pair, leaving aside any in which it goes back. Also relaxed: Al1–Au1 (2.62 Å), 0.01 eV higher; Al2–Au2 (2.61 Å), 0.01 eV higher; Al2–Au1 (2.69 Å), 0.21 eV higher; Al1–Au2 (2.61 Å), 0.22 eV higher; Al1–Au2 (2.74 Å), 0.25 eV higher; Al2–Au1 (2.75 Å), 0.28 eV higher."]}, "run_times": {"this_property": ["The learned potential PET-OMat, relaxations of a supercell with an antisite pair (48 atoms, 7 defect positions): 29 s on 16 vCPUs (Intel Xeon).", "r²SCAN relaxation in a fixed cell, 8 runs (48 atoms, 18 k-points): from 95 s (4 steps) to 4.8 min (6 steps) on 16 vCPUs (AMD EPYC), summing to 20 min.", "r²SCAN single point, 4 runs: from 39 s (8 atoms, 1,080 k-points) to 8.0 min (48 atoms, 180 k-points) on 16 vCPUs (AMD EPYC), summing to 19 min.", "r²SCAN single point (8 atoms, 108 k-points): 8 s on 4 vCPUs (AMD EPYC).", "Together these used 11 vCPU-hours.", "Its runs, timed or not, include those on the perfect crystal."]}}